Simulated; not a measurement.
{"property": "core-level binding energies and their shifts (XPS)", "surface": "hydroxylated anatase TiO₂(001), with 4.7 terminal OH per nm²", "species": "SiCl4 (silicon tetrachloride), adsorbed whole. 2 of its Cl are each bonded to 1 Ti of the surface; its Si is bonded to 1 O of the surface. It accepts 1 hydrogen bond. Within the slab 1 Ti–O bond formed.", "structure_from": "r²SCAN+rVV10 in our DFT code relaxed it, after a search with a learned potential. It's the lowest structure found in which the adsorbate stays whole, and its reactions, which may lead lower, weren't searched for. In that functional it lies at -0.75 eV from the clean slab and the free adsorbate.", "series": ["Core levels after adsorption of the chlorosilanes on hydroxylated anatase TiO₂(001), with 4.7 terminal OH per nm², changing the number of Cl", "Core levels after adsorption of the methylchlorosilanes on hydroxylated anatase TiO₂(001), with 4.7 terminal OH per nm², changing the number of Cl", "Core levels after adsorption of the compounds SiX4 on hydroxylated anatase TiO₂(001), with 4.7 terminal OH per nm², changing the ligands", "Core levels after adsorption of the compounds MCl4 on hydroxylated anatase TiO₂(001), with 4.7 terminal OH per nm², changing the central atom M", "Core levels after adsorption of SiCl4 on hydroxylated crystalline oxides, changing the oxide", "Core levels after adsorption of SiCl4 on anatase TiO₂(001), changing how the surface is ended"], "slab": "The slab was cut from the bulk crystal, with 4 trilayers, of which the lowest 2 are held. Split water has opened every third row of its Ti–O–Ti bridges, at places that were sought with the learned potential PET-MAD and ranked in r²SCAN+rVV10. Its back has the same ending, which is held too. Here its cell has 12 H, 78 O, 36 Ti, Si and 4 Cl in all, on 1.28 nm², which makes 0.78 of the added species per nm². The spacing of the opened rows is this cell's, and the slab leaves out the real clean face's reconstruction. One OH in six gives no hydrogen bond.", "definition": "A binding energy is the energy that takes one electron out of that atom's core shell, with the other electrons relaxed and the nuclei held, as in the main line of an X-ray photoelectron spectrum (XPS). It counts from the clean face's vacuum level, with the substrate's own lines held where they are on the clean face, as spectra are aligned in practice. A measured spectrum counts from the sample's Fermi level, and so lies several eV lower, so it's the distances between the lines here, the substrate's included, that compare with one. A shift is this line less the other, so that a positive one is a higher binding energy. Its initial-state part is the change in the depth of the shell's Kohn–Sham level without a hole, and its final-state part is the rest, which is negative where the hole is better screened. Satellites, multiplets and vibrations are left out.", "method": "Plane-wave PAW DFT in VASP 6.6.1, in r²SCAN, HSE06 and PBEsol, all on that one structure, with a cutoff of 450 eV, real-space projectors, Gaussian smearing of 0.05 eV, a shifted 2×2 mesh, and the Coulomb kernel cut off across the vacuum. The PAW files are H, O, Ti_sv, Si_GW and Cl_GW. Each energy is the difference of two self-consistent total energies, with and without the hole (ΔSCF). The hole is spherical and has no spin, and the rest of the core is frozen. The runs have no spin. The electron leaves the slab. Our own classical correction turns the thin slab, with a hole in every cell, into a thick solid with one hole. It treats the hole as a charge in a layered dielectric (after Komsa and Pasquarello, Phys. Rev. Lett. 110, 095505, 2013), whose permittivity is the slab's own answer to a field in r²SCAN. With a hole the bands' fillings are held, with few or no empty bands, so VASP's warnings of too few bands and of their order are expected. The energy is minimised until a step gains under 3 meV, or for at most 16 steps (twice, if those still gain over 30), in PBEsol from the ground state's orbitals, and then in each other functional from the last one's. That aims at the state which grows out of the ground state, though where the hole pulls an empty level down, electrons can drift into it. HSE06 took one point of that mesh, plus r²SCAN's change from there to the whole mesh. Charges are Bader's, from critic2, and count the hole's own. They're only a rough guide to a shift, since a hole makes its atom's basin swell, and the border between two atoms of one element moves easily. So a species' gain of Bader electrons overstates what the hole draws from the slab, most of all where its atom is bonded to the surface. A bond here is a distance within about 0.4 Å of the sum of two covalent radii.", "scale": "The calculation gives only differences, so each functional is made to match one measured line of each element, which no shift depends on: Si 2p3/2 at 107.1 eV in SiH4 gas (our estimate from the 107.3 eV that Ozaki et al., 2016 give for Si 2p, which we take for the doublet's centre); Cl 2p3/2 at 207.39 eV in HCl gas (as given by Beach, 1985); Ti 2p3/2 at 453.8 eV from the Fermi level in titanium (as given by the X-Ray Data Booklet), with HSE06 made to match r²SCAN on TiCl4 gas instead; O 1s at 539.9 eV in H2O gas (as given by Ozaki et al., 2016). ", "known_errors": "Our lab check was on OH, water and small molecules on oxides, half of them on TiO₂. r²SCAN missed 14 measured shifts between two lines of one element in one sample by 0.30 eV on average, or 11% of their mean size (HSE06 by 0.31 eV and PBEsol by 0.29 eV), and by 1.1 at most, and had the right sign in 14 of the 14 of 0.2 eV or more. It missed 4 distances between lines of unlike elements by 0.34 eV on average, or 0.16% (HSE06 by 0.26 eV and PBEsol by 0.53 eV), and by 0.5 at most. That met our own marks. It had no case like this one, with such a species on this sort of substrate, so these values' errors may be larger. A transition metal's own line in a compound is less sure: r²SCAN missed 6 measured shifts of Ti, Cr, Fe and Co between gases by 0.45 eV on average, or 18% (HSE06 by 0.30 eV). The scale of Ti is set in a metallic crystal, and carries over to other materials less well. On such scales r²SCAN's binding energies of gases were off from measurements by -0.1 to +0.1 eV for Sn, -1.2 to -0.3 eV for Ti, -1.1 to -0.3 eV for Cr, +0.3 to +0.4 eV for Fe and +0.2 to +0.9 eV for Co (at most 0.3%), and no other element was tested. A distance between such a line and another element's has that error too, and shifts between like compounds should be surer. On the molecules by which we chose the PAW files, r²SCAN's shifts differed on average from those of all-electron PySCF, whose whole core relaxes, by 0.18 eV for Si (7%; 6 molecules; 0.11 eV in the final-state part alone), 0.09 eV for Cl (3%; 7 molecules; 0.03 eV in the final-state part alone), 0.09 eV for Ti (3%; 3 molecules; 0.10 eV in the final-state part alone) and 0.03 eV for O (2%; 8 molecules; 0.05 eV in the final-state part alone). In tests on a few insulators and semiconductors, a line moved by 0.03 eV on average and 0.16 at most with the holes twice as far apart, at the same coverage (21 holes, in PBEsol); by 0.03 eV on average and 0.10 at most with a thicker slab (9 holes, in PBEsol); by 0.01 eV on average and 0.08 at most with a finer k-mesh (15 holes, in PBEsol); by 0.03 eV on average and 0.13 at most with a cutoff of 600 eV and exact projectors (9 holes, in r²SCAN). Between our thin slabs of one compound, the distance of the substrate's own lines from each other varies by up to about 0.4 eV (0.7 in SrTiO₃). No shift of a surface species from a free molecule was checked against measurements, and such a one also has the error of the face's vacuum level. The lines are for this coverage, and include the field of the species in the other cells. In three PBEsol tests outside metals, a quarter of the coverage moved a line by 0.14 to 0.37 eV, or 14 to 27% of the species' change to the vacuum level. A line also depends on its structure: bonds 0.02 Å shorter moved one molecule's Hf 4f by 0.22 eV.", "substrate": {"about": "Its own lines are of a hole on one atom near the clean slab's middle, which is only 5 Å under its outermost atoms, moved by their initial-state shifts to the mean of that element's atoms there.", "binding_energy_eV": {"Ti 2p3/2": {"r²SCAN": 463.5, "HSE06": 463.84, "PBEsol": 463.03}, "O 1s": {"r²SCAN": 535.65, "HSE06": 535.76, "PBEsol": 535.69}}, "standard_deviation_of_those_atoms'_levels_in_r²SCAN_eV": {"Ti": 0.06, "O": 0.12}, "electronic_permittivity_in_the_slab's_middle_in_r²SCAN": 5.7, "change_of_the_vacuum_level_from_the_clean_face's_in_r²SCAN_eV": 0.16}, "lines": [{"line": "Si 2p3/2", "atom": "Si1", "which_is": "Si in SiCl4, bonded to 4 Cl, and to O of the surface", "atoms_like_it_with_itself": 1, "bond_lengths_ang": {"Cl": [2.04, 2.05, 2.27, 2.28], "surface O": [1.65]}, "height_over_the_clean_face's_outermost_heavy_atom_ang": 0.9, "binding_energy_eV": {"r²SCAN": 108.79, "HSE06": 108.96, "PBEsol": 108.49}, "shifts": [{"from": "free SiCl4's Si bonded to 4 Cl", "eV": {"r²SCAN": -1.41, "HSE06": -1.32, "PBEsol": -1.49}, "initial-state_part_in_r²SCAN_eV": -0.06, "final-state_part_in_r²SCAN_eV": -1.35}], "in_r²SCAN": {"bader_charge_without_and_with_the_hole_e": [2.95, 2.45], "species'_gain_of_bader_electrons_with_the_hole": 0.32, "correction_for_the_hole's_images_already_included_eV": 2.73}}, {"line": "Cl 2p3/2", "atom": "Cl2", "which_is": "Cl in SiCl4, bonded to Si, and to Ti of the surface", "atoms_like_it_with_itself": 2, "bond_lengths_ang": {"Si": [2.28], "surface Ti": [2.48]}, "height_over_the_clean_face's_outermost_heavy_atom_ang": 0.8, "binding_energy_eV": {"r²SCAN": 204.7, "HSE06": 204.78, "PBEsol": 204.66}, "shifts": [{"from": "free SiCl4's Cl bonded to Si", "eV": {"r²SCAN": -2.02, "HSE06": -1.94, "PBEsol": -2.03}, "initial-state_part_in_r²SCAN_eV": -0.25, "final-state_part_in_r²SCAN_eV": -1.77}], "in_r²SCAN": {"bader_charge_without_and_with_the_hole_e": [-0.69, 0.01], "species'_gain_of_bader_electrons_with_the_hole": 0.21, "correction_for_the_hole's_images_already_included_eV": 2.66}}, {"line": "Cl 2p3/2", "atom": "Cl3", "which_is": "Cl in SiCl4, bonded to Si", "atoms_like_it_with_itself": 2, "bond_lengths_ang": {"Si": [2.04]}, "height_over_the_clean_face's_outermost_heavy_atom_ang": 2.0, "binding_energy_eV": {"r²SCAN": 205.06, "HSE06": 205.12, "PBEsol": 205.0}, "shifts": [{"from": "free SiCl4's Cl bonded to Si", "eV": {"r²SCAN": -1.66, "HSE06": -1.6, "PBEsol": -1.7}, "initial-state_part_in_r²SCAN_eV": -0.41, "final-state_part_in_r²SCAN_eV": -1.25}], "in_r²SCAN": {"bader_charge_without_and_with_the_hole_e": [-0.72, 0.03], "species'_gain_of_bader_electrons_with_the_hole": 0.17, "range_of_the_like_atoms'_initial-state_shifts_from_this_one_eV": [0.0, 0.11], "correction_for_the_hole's_images_already_included_eV": 2.84}}, {"line": "Ti 2p3/2", "atom": "Ti4", "which_is": "surface Ti bonded to 5 O, and to Cl of the species", "atoms_like_it_with_itself": 2, "bond_lengths_ang": {"O": [1.77, 1.9, 1.91, 1.98, 2.14], "species Cl": [2.48]}, "height_over_the_clean_face's_outermost_heavy_atom_ang": -1.6, "binding_energy_eV": {"r²SCAN": 463.44, "HSE06": 463.74, "PBEsol": 462.98}, "shifts": [{"from": "the substrate's own line", "eV": {"r²SCAN": -0.06, "HSE06": -0.1, "PBEsol": -0.06}, "initial-state_part_in_r²SCAN_eV": -0.11, "final-state_part_in_r²SCAN_eV": 0.05}], "in_r²SCAN": {"bader_charge_without_and_with_the_hole_e": [2.29, 2.07], "range_of_the_like_atoms'_initial-state_shifts_from_this_one_eV": [0.0, 0.31], "correction_for_the_hole's_images_already_included_eV": 2.38}}, {"line": "O 1s", "atom": "O5", "which_is": "surface O bonded to 2 Ti, and to Si of the species", "atoms_like_it_with_itself": 1, "bond_lengths_ang": {"Ti": [2.05, 2.14], "species Si": [1.65]}, "height_over_the_clean_face's_outermost_heavy_atom_ang": -0.7, "binding_energy_eV": {"r²SCAN": 536.85, "HSE06": 536.95, "PBEsol": 536.83}, "shifts": [{"from": "the substrate's own line", "eV": {"r²SCAN": 1.19, "HSE06": 1.2, "PBEsol": 1.14}, "initial-state_part_in_r²SCAN_eV": 0.4, "final-state_part_in_r²SCAN_eV": 0.79}], "in_r²SCAN": {"bader_charge_without_and_with_the_hole_e": [-1.45, -0.88], "correction_for_the_hole's_images_already_included_eV": 2.52}}, {"line": "Ti 2p3/2", "atom": "Ti6", "which_is": "surface Ti bonded to 6 O", "atoms_like_it_with_itself": 1, "bond_lengths_ang": {"O": [1.8, 1.83, 1.95, 2.0, 2.08, 2.15]}, "height_over_the_clean_face's_outermost_heavy_atom_ang": -1.5, "doubt": "Its energy was slow to settle, probably as electrons drifted into a level that the hole pulls down. So every functional's value may include some or all of that transfer, and a measured line may be split, or lie higher. ", "binding_energy_eV": {"r²SCAN": 463.35, "HSE06": 463.65, "PBEsol": 462.9}, "shifts": [{"from": "the substrate's own line", "eV": {"r²SCAN": -0.15, "HSE06": -0.19, "PBEsol": -0.14}, "initial-state_part_in_r²SCAN_eV": -0.4, "final-state_part_in_r²SCAN_eV": 0.25}], "in_r²SCAN": {"bader_charge_without_and_with_the_hole_e": [2.34, 2.14], "correction_for_the_hole's_images_already_included_eV": 2.39}}, {"line": "O 1s", "atom": "O7", "which_is": "surface O bonded to H and 2 Ti", "atoms_like_it_with_itself": 1, "bond_lengths_ang": {"H": [0.97], "Ti": [1.9, 2.15]}, "height_over_the_clean_face's_outermost_heavy_atom_ang": -1.3, "binding_energy_eV": {"r²SCAN": 537.0, "HSE06": 537.1, "PBEsol": 536.92}, "shifts": [{"from": "the substrate's own line", "eV": {"r²SCAN": 1.35, "HSE06": 1.35, "PBEsol": 1.24}, "initial-state_part_in_r²SCAN_eV": 0.31, "final-state_part_in_r²SCAN_eV": 1.04}], "in_r²SCAN": {"bader_charge_without_and_with_the_hole_e": [-1.25, null], "correction_for_the_hole's_images_already_included_eV": 2.41}}], "agreement_of_the_functionals": {"shifts_whose_sign_they_agree_on": 6, "shifts_whose_sign_they_disagree_on": 0, "other_shifts_within_0.1_eV_of_zero_in_one_or_more": 1, "their_mean_span": "0.09 eV, or 8% of the shifts' mean size"}, "clean_face's_top_atoms'_binding_energies_in_r²SCAN_eV": ["O bonded to H and Ti, 0.1 Å deep: 536.17", "O bonded to H and Ti, 0.1 Å deep: 536.97", "Ti bonded to 5 O, 1.7 Å deep: 463.21", "O bonded to 2 Ti, 0.9 Å deep: 535.73", "O bonded to 3 Ti, 1.9 Å deep: 535.79", "O bonded to 3 Ti, 3.5 Å deep: 535.63"], "structure": {"about": "In Å, with z along the outward normal. The atoms with lines are numbered, and the rest of the species and the slab's nearest atoms follow.", "cell_ang": [[11.325, 0.0, 0.0], [0.0, 11.325, 0.0], [0.0, 0.0, 24.0]], "atoms": ["Si1 0.00 0.00 0.00", "Cl2 -0.47 2.23 -0.15", "Cl3 -1.68 -0.33 1.11", "Ti4 -0.10 1.89 -2.58", "O5 -0.05 -0.05 -1.65", "Ti6 -0.06 5.45 -2.48", "O7 -0.26 -3.74 -2.28", "Cl 0.49 -2.22 -0.02", "Cl 1.77 0.41 0.97", "H -0.48 -3.85 -1.34", "O -0.05 3.65 -2.53", "O -0.11 5.63 -0.66", "O -1.95 1.68 -2.99", "Ti -0.05 -1.88 -2.58", "O 1.77 1.67 -2.96", "O 1.83 5.60 -2.92", "O -0.08 1.73 -4.55", "O -2.00 5.53 -2.92", "O -0.08 5.67 -4.55", "H 2.87 -2.39 -0.36", "H -0.14 4.90 -0.03", "O -1.92 -1.62 -2.93", "O -0.05 -1.98 -4.46", "O 1.83 -1.75 -2.92", "Ti 1.77 1.83 -4.93", "Ti -1.95 1.84 -4.94", "Ti 1.80 5.61 -4.89", "Ti -1.95 5.62 -4.89", "O 3.62 -2.57 -0.95", "O 3.73 0.15 -1.88", "O -2.00 7.49 -5.31"]}, "run_times": ["the ground state of a slab in VASP, in PBEsol and then r²SCAN, with its answer to a field (131 atoms): 1,599 s on 16 vCPUs (AMD EPYC).", "the ground state of a slab in VASP, in PBEsol and then r²SCAN and then HSE06 (131 atoms): 5,148 s on 16 vCPUs (AMD EPYC).", "a core hole of a slab in VASP, in PBEsol and then r²SCAN, 7 runs (131 atoms): 590 to 1,756 s each on 16 vCPUs (AMD EPYC, Intel Xeon).", "a core hole of a slab in VASP, in PBEsol and then r²SCAN and then HSE06, 7 runs (131 atoms): 2,602 to 4,379 s each on 16 vCPUs (AMD EPYC, Intel Xeon)."]}